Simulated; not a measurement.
{"formula": "Ba4AuO", "space_group": "I4_1/a", "property": "electric field gradients and quadrupole couplings", "method": {"name": "r²SCAN", "program": "dft", "known_error": "In our tests on 74 crystals, 83 quadrupole couplings of various elements lay typically 10% from the measured ones, and within 25% four times in five, though small ones can be far off."}, "notes": ["The gradients are for atoms at rest. Vzz is the tensor's principal value of largest size. A coupling is the size of eQVzz/h, for the isotope's tabulated quadrupole moment Q (Stone, IAEA, INDC(NDS)-0833, 2021). The gradients are calculated with harder PAW data than usual, which can change the gradients at elements other than Au by about a tenth.", "Spin–orbit coupling is left out, which can move the gradients at and beside Au. In our tests it moved some heavy elements' by next to nothing, and Bi's in Bi₂Se₃ by over half."], "caution": "Some of these results are doubtful; see the notes after them.", "structure": {"origin_choice": 2, "cell": {"a": 7.526, "c": 17.023}, "sites": [["Ba", "16f", 0.1539, 0.0021, 0.3026], ["Au", "4a", 0, 0.25, 0.125], ["O", "4b", 0, 0.25, 0.625]], "relaxed_in": "r²SCAN", "starting_structure": "a calculated one from the Alexandria database"}, "values": {"sites": {"Ba": {"Vzz_1e21_V_per_m2": -16.8, "asymmetry": 0.65, "isotope": "137Ba", "quadrupole_coupling_size_MHz": 95.6, "highest_NQR_line_MHz": 51.1}, "O": {"Vzz_1e21_V_per_m2": 0.53, "asymmetry": 0.0, "isotope": "17O", "quadrupole_coupling_size_MHz": 0.328, "highest_NQR_line_MHz": 0.099}}}, "ground_state": {"method": "r²SCAN", "program": "dft", "energy_above_hull_meV_per_atom": 99, "magnetic_order": "none"}, "notes_on_the_results": {"notes": ["By Löwdin's projections, Au's d orbitals hold 9.73 electrons, and dxy + dx²−y² − (dxz + dyz)/2 − dz² is 0.00, with z along the axis of Vzz. These counts move charge from anions to cations, so they compare only between sites with like neighbours, and to about 0.03 electron. A positive imbalance makes Vzz more positive, but uneven p orbitals, which aren't counted, often outweigh it.", "At Ba and O, a coarser mesh of k-points may change the gradient by up to a quarter, or by 0.04 × 10²¹ V/m² where it is small.", "The remaining notes are on the crystal's structure and ground state.", "Another structure of this formula, one from Alexandria in space group P2_1/m, lies 71 meV per atom below the crystal."]}, "run_times": {"this_property": ["r²SCAN single point with electric field gradients, 2 runs (12 atoms, 800 eV cutoff): 41 s (200 k-points) and 43 s (392 k-points) on 16 vCPUs (Intel Xeon).", "r²SCAN single point (12 atoms, 200 k-points): 23 s on 16 vCPUs (Intel Xeon).", "Together these used 29 vCPU-minutes."]}}